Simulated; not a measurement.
{"formula": "Sn3GeO5", "space_group": "P2_1", "property": "spin–orbit splittings at the band edges", "method": {"name": "r²SCAN with spin–orbit coupling", "program": "dft", "known_error": "In our tests on 11 semiconductors with no atom heavier than tellurium, r²SCAN's split-off energies were typically 5% under the measured ones (in Carrier and Wei, arXiv:cond-mat/0403409), while its gaps are usually too narrow, and its spin splittings have had only one test against measurement (Sakano et al., arXiv:1205.3005)."}, "notes": ["The bands, and so the gap, were made self-consistent with spin–orbit coupling, with no atom moved.", "Coordinates of k are in the reciprocal axes of the conventional cell.", "The remaining notes are on the crystal's structure and ground state.", "The gap in r²SCAN is typically 20 to 30% too narrow, by our tests."], "structure": {"cell": {"a": 5.392, "b": 10.031, "c": 5.498, "beta": 93.49}, "sites": [["Sn", "2a", 0.0002, 0, 0.0042], ["Sn", "2a", 0.0592, 0.7475, 0.5074], ["Sn", "2a", 0.4724, 0.2474, 0.0554], ["Ge", "2a", 0.4535, 0.0237, 0.5594], ["O", "2a", 0.1711, 0.6674, 0.8574], ["O", "2a", 0.2388, 0.5762, 0.3614], ["O", "2a", 0.2818, 0.0888, 0.799], ["O", "2a", 0.3212, 0.094, 0.2869], ["O", "2a", 0.4235, 0.8492, 0.5583]], "relaxed_in": "r²SCAN", "starting_structure": "a calculated one from the Open Quantum Materials Database"}, "values": {"r²SCAN_gap_without_the_coupling_eV": 1.88, "r²SCAN_gap_with_the_coupling_eV": 1.86, "valence_top_at": "zone-boundary point k = (0, 0, 0.5)", "conduction_bottom_at": "near k = (0.21, 0, 0.25)", "valence_spin_splitting_meV": 0, "valence_spin_splitting_coefficient_α_eV_Å": 0.07, "conduction_spin_splitting_meV": 20}, "ground_state": {"method": "r²SCAN", "program": "dft", "energy_above_hull_meV_per_atom": 90, "magnetic_order": "none"}, "notes_on_the_results": {"notes": ["Without the coupling, neither edge is a threefold level that lies clear of the other bands, so no split-off energy is given.", "Spins at the valence edge: the band's two branches lie within 1 meV of each other. Near the zone-boundary point k = (0, 0, 0.5) they part by 2αk, with a linear coefficient α of 0.07 eV Å along [1 0 3], under 0.05 along [0 1 0], and next to nothing at right angles to both. The spins mix Rashba's pattern with a radial one. Their component along any one axis makes up at most 89% of their squared length, with each direction of k weighted by its splitting squared. Rashba's pattern makes up 33% of the spins' squared length, with the same weights.", "Spins at the conduction edge: the band's two branches lie 20 meV apart, with their spins along [1 0 2]. The edge is a valley away from the k-points at which time reversal makes them meet, so it has no linear coefficient. Of such points the band comes nearest to the edge at the zone-boundary point k = (0.5, 0, 0), 195 meV higher, near which its branches part by 2αk, with α of 0.16 eV Å roughly along [3 0 1] and next to nothing across it."]}, "run_times": {"this_property": ["r²SCAN+SOC single point with band energies (18 atoms, 36 k-points, with a search for the band edges over many further k-points): 84 s on 16 vCPUs (AMD EPYC)."]}}